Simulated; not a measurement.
{"formula": "Ti6IrPt", "space_group": "Pm-3", "property": "magnetic moments under pressure", "method": {"name": "r²SCAN, from cells of slightly less and more volume with the shape and atoms relaxed, at 0 K", "program": "dft", "known_error": "In our tests of r²SCAN on three strongly magnetic metals, the net moment's fall with pressure was within 12% of the measured one in two of them, but three times too small in YFe₂, and in 29 crystals whose d ln m/d ln V was 1 or more, another meta-GGA found no magnetic order in half, and typically differed by a factor of two in the rest."}, "notes": ["The values leave out spin–orbit coupling."], "caution": "The crystal's structure or ground state is in some doubt; see the notes after the results.", "values": {"log_moment_slope_with_log_volume": 1.69, "hydrostatic_bulk_modulus_GPa": 171}, "structure": {"cell": {"a": 5.018}, "sites": [["Ti", "6f", 0.2488, 0, 0.5], ["Ir", "1a", 0, 0, 0], ["Pt", "1b", 0.5, 0.5, 0.5]], "relaxed_in": "r²SCAN", "starting_structure": "a calculated one from the Open Quantum Materials Database"}, "ground_state": {"method": "r²SCAN", "program": "dft", "energy_above_hull_meV_per_atom": 0, "magnetic_order": "ferrimagnetic"}, "notes_on_the_results": {"notes": ["With 2% less and more volume (steps of 0.02 in ln V), and the shape and atoms relaxed, in the same magnetic order, the pressure changes by +3.56 and −3.27 GPa, which is a bulk modulus of 171 GPa.", "The integral of the spin density's size, which is 0.36 μB per atom, changes by −3.39% when squeezed and by +3.36% when stretched, so d ln m/d ln V is 1.69. The net moment changes by −0.026 and +0.025 μB per formula unit.", "The remaining notes are on the crystal's structure and ground state.", "DFT often gives a metal weak moments that the real one lacks, so this one's may not be real."]}, "run_times": {"this_property": ["r²SCAN relaxation in a fixed cell, 6 runs (8 atoms, 686 k-points, spin-polarised): from 17 s (1 step) to 30 s (3 steps) on 16 vCPUs (AMD EPYC), summing to 2.6 min."]}}